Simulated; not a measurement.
{"material": "amorphous B₄₀Mo₃₇W₁₃N₁₀", "nominal_atomic_percent": {"B": 40.0, "Mo": 37.0, "N": 10.0, "W": 13.0}, "how_its_cells_were_made": "The learned potential PET-MAD-S 1.6 cooled 6 melts of about 100 atoms (starting temperature 3700 to 4400 K) at 100 to 120 K/ps, with its pressure corrected to DFT's, to 45% of their starting temperature, and then to 300 K in a few ps. VASP, in r²SCAN at one k-point, without spin, then relaxed each glass's atoms and volume at 0 K. Springs keep nitrogen atoms from pairing while a cell is hot, so a real melt might lose that nitrogen as gas. So fast a quench leaves more disorder than a real glass has, and the composition may really crystallise or unmix.", "cell": "Number 2 of 6. One cell's values scatter about the glass's.", "atoms_in_the_cell": {"B": 40, "Mo": 37, "N": 10, "W": 13}, "structure": {"method": "A learned potential's quench, relaxed in r²SCAN by VASP.", "cubic_cell_side_angstrom": 10.385, "positions_angstrom": {"B": [[7.9, 0.41, 2.23], [6.87, 9.15, 0.09], [2.49, 5.12, 4.92], [6.14, 2.49, 9.51], [5.08, 1.4, 5.61], [5.25, 9.91, 0.77], [9.4, 6.98, 0.67], [2.19, 6.69, 5.55], [3.25, 0.02, 8.22], [4.74, 10.21, 4.63], [1.75, 1.78, 10.11], [3.03, 5.45, 1.27], [4.14, 2.69, 1.47], [1.34, 7.87, 4.45], [4.57, 6.77, 8.65], [1.39, 3.71, 4.77], [10.09, 3.41, 0.69], [2.09, 2.04, 4.1], [0.42, 4.32, 9.77], [6.53, 9.8, 1.85], [8.29, 0.78, 0.55], [0.65, 8.25, 8.66], [3.41, 3.97, 7.76], [7.27, 7.58, 3.81], [3.24, 5.6, 8.5], [2.86, 8.56, 1.74], [4.94, 3.2, 0.08], [1.18, 9.35, 5.34], [9.49, 5.44, 6.78], [8.82, 3.78, 1.74], [4.27, 8.48, 0.87], [0.52, 1.98, 0.91], [6.37, 4.99, 6.94], [7.76, 2.23, 10.09], [8.52, 6.83, 7.37], [5.93, 7.27, 4.93], [8.36, 8.13, 6.19], [0.56, 7.58, 10.35], [4.39, 4.43, 1.17], [9.7, 4.11, 8.06]], "Mo": [[1.76, 9.77, 9.93], [2.75, 6.75, 3.15], [7.84, 5.93, 5.28], [2.79, 3.91, 9.95], [0.69, 5.42, 1.25], [4.74, 2.15, 7.76], [1.45, 4.85, 6.97], [4.04, 1.15, 10.07], [5.47, 5.73, 3.53], [4.01, 8.15, 5.46], [5.26, 6.48, 0.92], [9.73, 3.37, 5.81], [10.03, 0.14, 1.79], [10.08, 6.25, 8.91], [7.09, 0.44, 8.87], [0.42, 10.17, 7.3], [8.49, 4.39, 10.01], [5.46, 4.75, 8.92], [6.92, 9.99, 4.2], [4.52, 1.67, 3.47], [2.97, 0.49, 5.97], [1.95, 1.99, 8.0], [6.66, 4.06, 1.73], [5.6, 10.01, 6.83], [8.05, 8.33, 1.9], [8.62, 5.83, 2.73], [2.86, 4.0, 2.92], [4.87, 8.88, 9.24], [0.35, 5.74, 4.26], [6.35, 7.33, 7.21], [8.28, 0.68, 6.26], [7.42, 7.12, 9.56], [7.52, 2.99, 7.79], [2.29, 1.38, 1.86], [4.25, 5.66, 6.46], [8.04, 2.28, 3.58], [2.6, 9.69, 3.64]], "N": [[0.34, 3.16, 7.63], [4.59, 3.71, 3.97], [1.86, 9.72, 1.7], [3.73, 9.31, 7.27], [10.14, 1.35, 6.18], [7.18, 4.47, 3.72], [7.36, 9.22, 6.17], [6.77, 5.41, 0.08], [7.8, 2.59, 5.67], [8.97, 0.02, 8.24]], "W": [[0.22, 3.08, 2.87], [0.56, 8.06, 2.1], [0.26, 0.81, 4.42], [3.42, 3.16, 5.6], [2.71, 7.08, 10.31], [9.29, 9.12, 9.86], [0.12, 7.53, 6.46], [9.86, 1.61, 9.46], [2.54, 7.66, 7.71], [9.49, 8.66, 4.21], [6.08, 3.59, 5.32], [5.04, 8.48, 2.93], [6.23, 1.53, 1.23]]}}, "density": {"method": "The volume that VASP's r²SCAN gave after the learned potential's quench.", "known_error": "Against 31 measured amorphous metals it was 3% high on average, and its root-mean-square error in a change was 9%.", "g_per_cm3": 9.65}, "resistivity": {"method": "Calculated by the Kubo–Greenwood formula, in r²SCAN without spin, by our plane-wave PAW DFT code, at 500 eV on a shifted 3×3×3 mesh. The formula's delta function is broadened to a half-width of 0.1 eV at 1/e of its height. The conductivity is averaged over the axes. The structure is VASP's relaxed one, with no thermal motion, so the temperature enters only by the Fermi function. Spin–orbit coupling, localisation beyond the cell, and a real sample's impurities, voids and surfaces are left out.", "known_error": "It narrowly missed our bar on 93 measured amorphous metals with under 40% of Mn, Fe and Co. It was about 10% low on average, and the root-mean-square error of the logarithm was 26% (32% among films), against 53% for one constant. By a split made afterwards, the 71 that are based on transition metals give 21% against 28%, with 83% of clearly different pairs in the right order, where our bar is 85%. All ten that measure over 300 µΩ cm came out at 0.4 to 0.7 of that. Only one of the 93 held nitrogen, and none was a boride or phosphide of an early transition metal.", "cautions": ["Some of these results are doubtful; see the notes after them."], "at_300_k_microohm_cm": 198.0, "at_other_broadenings_microohm_cm": {"0.05 eV": 220.0, "0.2 eV": 181.0, "0.4 eV": 171.0}, "notes_on_the_results": {"cautions": ["In this cell, the program found no broadening at which the conductivity is level at 300 K.", "Among the checked alloys that were calculated at 100 to 200 µΩ cm, one constant did as well as this method (22%), so a small difference from another such alloy may not be real."]}}, "density_of_states": {"method": "Our sums over the same levels, in r²SCAN without spin, by our plane-wave PAW DFT code, each broadened by exp(−x²/s²) with s = 0.15 eV, and counting both spins.", "known_error": "It wasn't checked against measurements. A measured Sommerfeld coefficient is larger than the bare one, by the electrons' coupling to vibrations and spins.", "at_the_fermi_level_per_ev_and_atom": 0.41}, "run_times": ["r²SCAN ground state and Kubo–Greenwood sums in our DFT code (100 atoms): 106 s on 16 vCPUs (AMD EPYC)."]}